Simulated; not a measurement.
{"formula": "CaZnAl3", "space_group": "I4mm", "property": "relaxed structure and formation energy", "method": {"name": "r²SCAN", "program": "dft", "known_error": "On alloys and other crystals with few anions or none in our tests, it missed measured formation enthalpies by 0.05 eV per atom and volumes by 1.5% on average. Its competing phases and elements may have used any of our builds. Put on one zero, their energies agreed within 0.13 meV per atom in nine of ten, but about one magnetic run in fifty ended in another state."}, "notes": ["A learned potential took the relaxation's first steps, and DFT finished it. No distortion of lower symmetry was looked for, except any that an order of spins or orbitals brings, so the crystal may be unstable against one.", "The hull is built from a list of measured and predicted phases of these elements, in the same method. Most of those were relaxed by a learned potential and then loosely by DFT, which in a few left the potential's cell as it was.", "The states at the Fermi level are averaged over about 0.1 eV.", "A label such as Al1 counts that element's sites, in the structure's order.", "The formation energy is relative to fcc Ca, hcp Zn and fcc Al.", "Our list of phases has no other structure of this formula, so none was compared."], "values": {"formation_energy_eV_per_atom": -0.314, "energy_above_hull_meV_per_atom": 0, "cohesive_energy_eV_per_atom": 3.18, "band_gap_eV": 0.0, "states_at_fermi_level_per_eV_per_atom": 0.21, "unenhanced_sommerfeld_coefficient_mJ_per_K2_per_mol_of_atoms": 0.49, "density_g_per_cm3": 3.14, "volume_Å3_per_atom": 19.71, "magnetic_order": "none", "dimensions_of_bonding": 3, "is_polar": true, "nearest_neighbours_Å": {"Zn–Al": 2.49, "Ca–Zn": 3.19}, "neighbours": {"Ca": "4 Zn at 3.19 Å and 12 Al (4 at 3.20, 4 at 3.46 and 4 at 3.59 Å)", "Zn": "5 Al (1 at 2.49 and 4 at 2.59 Å) and 4 Ca at 3.19 Å", "Al1": "1 Zn at 2.49 Å, 4 Al at 2.66 Å and 4 Ca at 3.20 Å", "Al2": "2 Zn at 2.59 Å, 6 Al (2 at 2.66 and 4 at 2.94 Å) and 4 Ca (2 at 3.46 and 2 at 3.59 Å) [distorted cuboctahedron]"}, "lowest_mixture_of_other_formulas": [{"formula": "Ca2ZnAl7", "space_group": "P4mm", "share_of_atoms": 0.667, "formation_energy_eV_per_atom": -0.268, "structure_is_by_analogy": true}, {"formula": "CaZn2Al2", "space_group": "I4/mmm", "share_of_atoms": 0.333, "formation_energy_eV_per_atom": -0.338, "structure_is_from": "the Materials Project"}], "energy_above_that_mixture_meV_per_atom": -23}, "structure": {"cell": {"a": 4.162, "c": 11.383}, "sites": [["Ca", "2a", 0, 0, 0], ["Zn", "2a", 0, 0, 0.3927], ["Al", "2a", 0, 0, 0.611], ["Al", "4b", 0, 0.5, 0.2573]], "relaxed_in": "r²SCAN", "before_relaxation": {"source": "a calculated one from the Open Quantum Materials Database", "space_group": "I4mm", "cell": {"a": 4.176, "c": 11.439}, "sites": [["Ca", "2a", 0, 0, 0], ["Zn", "2a", 0, 0, 0.392], ["Al", "2a", 0, 0, 0.6099], ["Al", "4b", 0, 0.5, 0.2554]]}}, "notes_on_the_results": {"notes": ["The relaxed crystal is itself among the listed phases, one from OQMD.", "No moments survive from a start with parallel spins."]}, "run_times": {"relaxation_and_ground_state": ["The learned potential PET-MAD, first guess at the structure, which DFT may not use (5 atoms): 11 s on 4 vCPUs (Intel Xeon).", "r²SCAN single point, 4 runs (5 atoms): from 3 s (400 k-points, light settings) to 9 s (400 k-points, spin-polarised, light settings) on 4 vCPUs, summing to 23 s.", "r²SCAN relaxation, 2 runs (5 atoms): 8 s (864 k-points, 4 steps) and 13 s (400 k-points, 6 steps) on 4 vCPUs (Intel Xeon 6975P-C).", "r²SCAN single point with band energies (5 atoms, 512 k-points, bands at 187 k-points): 15 s on 4 vCPUs (Intel Xeon 6975P-C).", "Together these used 4.7 vCPU-minutes."]}}